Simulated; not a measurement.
{"formula": "AgAlP2S6", "space_group": "C2", "property": "Seebeck coefficient against doping and temperature", "of": {"carriers": "electrons"}, "method": {"name": "Boltzmann equation at a constant relaxation time, on HSE06's bands with spin–orbit coupling, as our own script fitted them to its levels and r²SCAN's", "program": "The DFT code and BoltzTraP2 26.3.1", "known_error": "In our only tests with gaps over 1 eV in r²SCAN, on three oxides and TiCoSb, whose gaps reach 2.2 eV, it fell short of all 14 measured coefficients, typically by a third."}, "notes": ["BoltzTraP2 interpolated the bands from 217 k-points that symmetry leaves distinct, and misses further points near the edges by about 3 meV.", "Each mass is that of one parabolic band with as many electrons and the same conductivity or Seebeck coefficient.", "The values without an axis are for grains of all orientations side by side. In so low a symmetry the axes are the conductivity's principal ones, which are found anew at each doping and temperature.", "While one sign of carrier conducts, the coefficient depends on how the relaxation time changes with energy, and not on its length. The second set of values has scattering in proportion to the density of states, which in doped crystals missed measurements by more, nearly always falling short, and sometimes had the wrong sign.", "Doping only moves the Fermi level in the static crystal's bands, which is crude at 10²¹ per cm³. Phonon drag and polarons are left out, and whether the crystal can be so doped or so heated isn't calculated.", "The remaining notes are on the crystal's structure and ground state.", "r²SCAN+rVV10 puts Cu's and Ag's filled d levels too high, so such a compound's gap is typically 0.6 to 1.1 eV too narrow, and can close."], "values": {"net_doping_per_cm3": [1e+18, 1e+19, 1e+20, 1e+21], "seebeck_coefficient_microvolt_per_K": {"300 K": [-379, -192, -58, -63], "600 K": [-478, -284, -125, -95], "900 K": [-569, -374, -205, -126]}, "seebeck_coefficient_with_scattering_by_density_of_states_microvolt_per_K": {"300 K": [-323, -142, -20, 78], "600 K": [-413, -219, -53, 67], "900 K": [-480, -284, -103, 34]}, "seebeck_coefficient_by_axis_microvolt_per_K": {"best conducting": {"300 K": [-380, -192, -59, -68], "600 K": [-480, -286, -129, -99], "900 K": [-574, -379, -210, -130]}, "second": {"300 K": [-378, -190, -56, -65], "600 K": [-474, -280, -120, -100], "900 K": [-566, -372, -203, -136]}, "third": {"300 K": [-380, -193, -60, -50], "600 K": [-479, -285, -125, -71], "900 K": [-563, -367, -194, -94]}}, "conductivity_over_relaxation_time_1e18_per_ohm_m_s": {"300 K": [0.068, 0.66, 5.4, 22], "600 K": [0.057, 0.56, 4.5, 19], "900 K": [0.04, 0.39, 3.3, 17]}, "conductivity_over_relaxation_time_by_axis_1e18_per_ohm_m_s": {"best conducting": {"300 K": [0.086, 0.84, 6.9, 31], "600 K": [0.074, 0.72, 5.9, 27], "900 K": [0.053, 0.52, 4.4, 23]}, "second": {"300 K": [0.079, 0.77, 6.1, 22], "600 K": [0.066, 0.65, 5.1, 20], "900 K": [0.046, 0.45, 3.7, 18]}, "third": {"300 K": [0.037, 0.37, 3.0, 12], "600 K": [0.032, 0.32, 2.6, 10], "900 K": [0.022, 0.22, 1.8, 8.4]}}, "fermi_level_above_the_conduction_band_bottom_eV": {"300 K": [-0.05, 0.02, 0.17, 0.4], "600 K": [-0.16, -0.03, 0.13, 0.35], "900 K": [-0.31, -0.13, 0.07, 0.31]}, "conductivity_mass_in_electron_masses": {"300 K": [0.42, 0.43, 0.53, 1.3], "600 K": [0.49, 0.5, 0.62, 1.5], "900 K": [0.7, 0.71, 0.85, 1.7]}, "seebeck_mass_in_electron_masses": {"300 K": [0.41, 0.41, 0.42, 2.2], "600 K": [0.44, 0.45, 0.51, 1.7], "900 K": [0.6, 0.61, 0.72, 1.6]}, "highest_power_factor_over_relaxation_time_1e10_W_per_m_K2_s": {"300 K": 8.7, "600 K": 17, "900 K": 27}, "doping_at_that_power_factor_per_cm3": {"300 K": 1e+21, "600 K": 1e+21, "900 K": 1e+21}, "seebeck_coefficient_at_that_power_factor_microvolt_per_K": {"300 K": -63, "600 K": -95, "900 K": -126}, "with_a_coefficient_of_at_least_100_microvolt_per_K": {"highest_power_factor_over_relaxation_time_1e10_W_per_m_K2_s": {"300 K": 2.6, "600 K": 7.6}, "doping_at_that_power_factor_per_cm3": {"300 K": 2e+19, "600 K": 2e+20}, "seebeck_coefficient_at_that_power_factor_microvolt_per_K": {"300 K": -140, "600 K": -101}}, "gap_of_these_bands_eV": 2.81}, "structure": {"cell": {"a": 6.016, "b": 10.429, "c": 6.762, "beta": 106.75}, "sites": [["Ag", "2a", 0, 0, 0], ["Al", "2a", 0, 0.666, 0], ["P", "4c", 0.0554, 0.3334, 0.1697], ["S", "4c", 0.2134, 0.506, 0.2516], ["S", "4c", 0.2265, 0.6803, 0.7514], ["S", "4c", 0.2549, 0.8131, 0.249]], "relaxed_in": "r²SCAN+rVV10", "starting_structure": "a calculated one, made by putting other elements into a structure from the Materials Project or the Crystallography Open Database and relaxing it with the learned potential PET-OMat"}, "ground_state": {"method": "r²SCAN+rVV10", "program": "dft", "energy_above_hull_meV_per_atom": 0, "magnetic_order": "none"}, "notes_on_the_results": {"notes": ["The bands are r²SCAN's, corrected by a fit to HSE06's own levels at 56 k-points. Near the edges the fit misses a point that is left out of it by about 3 meV, on average.", "The bands have a gap of 2.81 eV, against a gap of 2.18 eV in r²SCAN with spin–orbit coupling.", "Within 0.3 eV of their bottom, the conduction bands have minima at Γ (one valley).", "The highest power factor is sought among the dopings of 10¹⁷ to 10²¹ per cm³ that give the coefficient the carriers' own sign, and leave the Fermi level within 0.5 eV of the gap. At 300, 600 and 900 K it is still rising at one of those limits. At 300 and 600 K its coefficient is under 100 μV/K in size, so the carriers' own conduction of heat would leave a poor thermoelectric."]}, "run_times": {"this_property": ["r²SCAN single point, 2 runs (10 atoms): 9 s (48 k-points) and 16 s (180 k-points) on 4 vCPUs (AMD EPYC).", "r²SCAN single point with band energies (10 atoms, 48 k-points, bands at 118 k-points): 10 s on 16 vCPUs (AMD EPYC).", "r²SCAN single point with band energies (10 atoms, 48 k-points, bands at 20 k-points): 10 s on 4 vCPUs (AMD EPYC).", "r²SCAN+SOC single point with band energies, 6 runs (10 atoms, 48 k-points): from 6 s (bands at 10 k-points) to 27 s (bands at 140 k-points) on 16 vCPUs (AMD EPYC), summing to 80 s.", "Gaussian-process model of a hybrid's correction to the bands, 3 runs: 2 s each on 4 vCPUs (AMD EPYC), summing to 6 s.", "HSE06+SOC single point with band energies, 2 runs (10 atoms, 3×3×3 k-mesh, light settings): 1.8 min (bands at 26 k-points) and 2.0 min (bands at 20 k-points) on 16 vCPUs.", "BoltzTraP2, band interpolation and Boltzmann transport (10 atoms, 12 bands, 217 irreducible k-points): 6 s on 4 vCPUs (AMD EPYC).", "BoltzTraP2, band interpolation and search for valleys (10 atoms, 12 bands, 217 irreducible k-points): 4 s on 4 vCPUs (AMD EPYC).", "Together these used 88 vCPU-minutes."]}}